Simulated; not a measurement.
{"formula": "BaAu2O2", "space_group": "I4_1/amd", "property": "electronic permittivity and Born charges", "method": {"name": "HSE06 perturbation theory, with the ions held, on the structure from r²SCAN", "program": "dft", "known_error": "In our tests of HSE06 on 19 crystals without moments, the electronic permittivity was typically 2% from the measured one, and at worst 35% too low."}, "notes": ["The indices and the reflectance, at normal incidence, hold well below the gap and above the vibrations, and the polarisability is by Clausius and Mossotti's relation. A single permittivity is a mean over directions, and the single index and the reflectance follow from the mean electronic permittivity. The principal indices are listed lowest first, and the birefringence is their spread.", "Tensors have x along a and y in the plane of a and b, and a Born tensor is that of the atom at its site's listed position, with a row for each direction of the field.", "The structure's stability wasn't tested in HSE06.", "The values leave out spin–orbit coupling.", "The remaining notes are on the crystal's structure and ground state.", "In our tests on compounds of Rh, Ir, Pd, Pt or Au with oxygen or a halogen, the gap in r²SCAN was typically 30 to 50% narrower than HSE06's, which may itself be too wide.", "With spin–orbit coupling a gap in r²SCAN is usually too narrow, so it needn't be nearer the real one than the gap without."], "structure": {"origin_choice": 2, "cell": {"a": 6.006, "c": 10.615}, "sites": [["Ba", "4a", 0, 0.75, 0.125], ["Au", "8d", 0, 0, 0.5], ["O", "8e", 0, 0.25, 0.121]], "relaxed_in": "r²SCAN", "starting_structure": "a calculated one from the Open Quantum Materials Database"}, "values": {"electronic_permittivity": 5.42, "refractive_index": 2.33, "principal_refractive_indices": [2.32, 2.333, 2.333], "birefringence": 0.014, "reflectance_below_the_gap": 0.159, "electronic_polarisability_Å3_per_formula_unit": 13.6, "electronic_permittivity_tensor": [[5.44, 0, 0], [0, 5.44, 0], [0, 0, 5.38]], "born_charges_e": [{"site": "Ba", "mean": 3.09, "tensor": [[2.92, 0, 0], [0, 2.92, 0], [0, 0, 3.44]]}, {"site": "Au", "mean": 0.49, "tensor": [[-0.64, 0, 0], [0, 1.43, 1.24], [0, 0.52, 0.68]]}, {"site": "O", "mean": -2.04, "tensor": [[-2.41, 0, 0], [0, -1.3, 0], [0, 0, -2.4]]}]}, "ground_state": {"method": "r²SCAN", "program": "dft", "energy_above_hull_meV_per_atom": 77, "magnetic_order": "none"}, "notes_on_the_results": {"notes": ["The remaining notes are on the crystal's structure and ground state.", "The crystal's relaxation began in space group C2/c with 10 atoms in the primitive cell, and ended within 0.03 Å of the higher symmetry of space group I4_1/amd."]}, "run_times": {"this_property": ["HSE06 single point (10 atoms, 3×3×3 k-mesh): 20 s on 16 vCPUs (Intel Xeon).", "HSE06 DFPT permittivity and Born charges with their ground state (10 atoms, 3×3×3 k-mesh, further k-points of its own for the field's response): 4.5 min on 16 vCPUs (Intel Xeon).", "Together these used 77 vCPU-minutes."]}}